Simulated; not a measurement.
{"formula": "Y2Ni3IrGa4", "space_group": "P-4m2", "property": "orbital make-up of the electronic states", "method": {"name": "r²SCAN, with Löwdin's projections of the states", "program": "our DFT code", "known_error": "In our tests on 61 crystals, our DFT code and VASP agreed within 0.05 eV on a centre and 1 point on a share nine times in ten, but another choice of orbitals often changes a share by 10 to 60% of itself, and typically moves a centre by 0.1 eV, or by 0.3 for an early metal's d and 0.7 for a metal's p."}, "notes": ["Our DFT code projects the states on free atoms' orbitals, made orthogonal by Löwdin's method, and our own script averages over energy, so counts and shares are approximate.", "A shell's centre is the mean energy of the middle 80% of its filled states, over all its element's atoms, and its marks are the means around their 10% and 90% points. Its count includes its share of the bonds, so a formally empty shell has one too.", "Energies are from the Fermi level, and states are counted down to −12 eV, or −17 for Y 4d, Ga 4s and Ga 4p. A shell may have gaps between its marks, so its centre is a mean and needn't be a level. Weight in a distant band can pull a mark far out, and the centre too.", "Densities of states are of both spins, and are converged to about 5%, except beside narrow peaks and in dips. Those at the Fermi level are averaged over about 0.1 eV, so beside a steep edge they take in its tail.", "The rest of the states lies in shells that aren't named, such as most elements' outer s, or in no orbital, as between the atoms. Most metals' empty p shells aren't projected on, so their neighbours' counts and shares take in part of that weight.", "The d shell of Y is wide enough to take in part of the neighbours' states, so its weight in the filled states and at the Fermi level can be too high.", "These states are calculated without spin–orbit coupling, which would split Ir 5d."], "structure": {"cell": {"a": 4.071, "c": 9.878}, "sites": [["Y", "2g", 0, 0.5, 0.2508], ["Ni", "1a", 0, 0, 0], ["Ni", "2g", 0, 0.5, 0.6277], ["Ir", "1b", 0.5, 0.5, 0], ["Ga", "1c", 0.5, 0.5, 0.5], ["Ga", "1d", 0, 0, 0.5], ["Ga", "2g", 0, 0.5, 0.8635]], "relaxed_in": "r²SCAN", "starting_structure": "a calculated one from the Alexandria database"}, "values": {"filled_shells": {"Y 4d": {"electrons_per_atom": 2.0, "centre_eV": -2.65, "lower_mark_eV": -6.9, "upper_mark_eV": -0.3}, "Ni 3d": {"electrons_per_atom": 8.9, "centre_eV": -1.91, "lower_mark_eV": -3.1, "upper_mark_eV": -1.0}, "Ir 5d": {"electrons_per_atom": 8.1, "centre_eV": -2.87, "lower_mark_eV": -4.8, "upper_mark_eV": -1.2}, "Ga 4s": {"electrons_per_atom": 1.2, "centre_eV": -6.95, "lower_mark_eV": -9.2, "upper_mark_eV": -2.8}, "Ga 4p": {"electrons_per_atom": 2.4, "centre_eV": -3.11, "lower_mark_eV": -6.6, "upper_mark_eV": -0.6}}, "states_at_the_fermi_level_per_eV_per_atom": 0.6, "mean_states_per_eV_per_atom_in_ranges_from_the_fermi_level": {"−1.5 to 0 eV": 0.74, "−0.3 to 0 eV": 0.6, "0 to 0.3 eV": 0.55, "0 to 1.5 eV": 0.46}, "shares_at_the_fermi_level_percent": {"Ga 4p": 31, "Ni 3d": 27, "Y 4d": 26, "Ir 5d": 6, "Ga 4s": 3, "the rest": 7}, "states_at_the_fermi_level_per_eV_per_atom_of_its_element": {"Y 4d": 0.78, "Ni 3d": 0.54, "Ir 5d": 0.37, "Ga 4s": 0.048, "Ga 4p": 0.45}}, "ground_state": {"method": "r²SCAN", "program": "our DFT code", "energy_above_hull_meV_per_atom": 19, "magnetic_order": "none"}, "notes_on_the_results": {"notes": ["Within 1.5 eV of the Fermi level the density of states, per eV and atom and averaged over about 0.1 eV, is highest (2.05) at the lower end of that range. Within 1.5 eV of the Fermi level it is lowest (0.35) at +1.40 eV."]}, "run_times": {"this_property": ["Our DFT code, r²SCAN single point with density of states (10 atoms, 324 k-points, 1,792-point k-mesh for the density of states): 35 s on 16 vCPUs (AMD EPYC)."]}}